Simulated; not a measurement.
{"formula": "BaHgCdBr6", "space_group": "P312", "property": "band gap", "method": {"name": "HSE06, without phonons or spin–orbit coupling, but for the values that name the coupling", "program": "dft", "known_error": "In our tests on 31 oxides and halides of Zn, Cd, Ga, In, Ge, Sn or Sb, HSE06's gap was nearly always narrower than the measured one, by 0.55 eV on average."}, "notes": ["HSE06's band edges were sought on its k-mesh, at points where the ground state's bands lie at or near their edges, and where its own levels pointed to a narrower gap. So a place that symmetry doesn't fix is usually taken from those bands, and is only rough.", "The change that spin–orbit coupling makes to the gap is from HSE06 made self-consistent with it.", "Coordinates of k are in the reciprocal axes of the conventional cell."], "structure": {"cell": {"a": 7.17, "c": 6.877}, "sites": [["Ba", "1a", 0, 0, 0], ["Hg", "1d", "1/3", "2/3", 0.5], ["Cd", "1f", "2/3", "1/3", 0.5], ["Br", "6l", 0.3709, 0.0041, 0.265]], "relaxed_in": "r²SCAN+rVV10", "starting_structure": "a calculated one from the Alexandria database"}, "values": {"band_gap_eV": 3.32, "gap_type": "indirect", "valence_top_at": "near k = (0.67, −0.33, 0.11)", "conduction_bottom_at": "Γ", "least_direct_gap_eV": 3.49, "least_direct_gap_at": "Γ", "band_gap_with_spin_orbit_eV": 3.24, "least_direct_gap_with_spin_orbit_eV": 3.39}, "ground_state": {"method": "r²SCAN+rVV10", "program": "dft", "energy_above_hull_meV_per_atom": 73, "band_gap_eV": 2.64, "band_gap_with_spin_orbit_eV": 2.57, "magnetic_order": "none"}, "run_times": {"this_property": ["HSE06 single point with band energies, 2 runs (9 atoms): 23 s (4×4×4 k-mesh, bands at 4 k-points) and 31 s (3×3×3 k-mesh, bands at 2 k-points) on 16 vCPUs.", "HSE06+SOC single point with band energies (9 atoms, 3×3×3 k-mesh, bands at 2 k-points): 1.7 min on 16 vCPUs (AMD EPYC).", "Together these used 41 vCPU-minutes."]}}